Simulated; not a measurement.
{"formula": "YbH2", "space_group": "Pnma", "property": "elastic stiffness", "method": {"name": "r²SCAN, from the stresses under strains of about 1% with the atoms relaxed, at 0 K", "program": "dft", "known_error": "In our tests of r²SCAN on semiconductors and insulators without moments, the bulk modulus was typically 6% from the measured one (167 crystals), and the shear modulus 4%, mostly too high (57)."}, "notes": ["The constants are the independent ones, in Voigt's notation, with x along a and y in the plane of a and b.", "The first three moduli are a polycrystal's, as Hill's means of Reuss's and Voigt's bounds, and they give the sound speeds and the Debye temperature. The hydrostatic bulk modulus is a single crystal's, in the limit of zero pressure. The minimum conductivity is Cahill's estimate of what vibrations alone would carry in the same solid fully disordered, at high temperature, and isn't the crystal's.", "An elastically stable crystal can still have unstable vibrations.", "The values leave out spin–orbit coupling.", "The remaining notes are on the crystal's structure and ground state.", "r²SCAN binds trivalent Yb too weakly, by about 0.6 eV for each Yb atom beyond its usual error, and divalent YbCl₂ by 0.4, in our tests against measurement.", "r²SCAN puts ytterbium's filled 4f states too high, so the real gap may be much wider than r²SCAN's.", "The ground state's two gaps alone don't show whether spin–orbit coupling has inverted the bands.", "With spin–orbit coupling a gap in r²SCAN is usually too narrow, unless the bands are inverted, so it needn't be nearer the real one than the gap without."], "values": {"bulk_modulus_GPa": 59.8, "shear_modulus_GPa": 41.9, "young_modulus_GPa": 102, "poisson_ratio": 0.22, "elastically_stable": true, "elastic_constants_GPa": {"C11": 111, "C12": 26.5, "C13": 29.0, "C22": 119, "C23": 35.7, "C33": 127, "C44": 35.7, "C55": 44.6, "C66": 41.0}, "density_g_per_cm3": 8.84, "hydrostatic_bulk_modulus_GPa": 59.6, "bulk_modulus_bounds_GPa": [59.6, 60.0], "shear_modulus_bounds_GPa": [41.7, 42.0], "universal_anisotropy_index": 0.04, "bulk_over_shear_modulus": 1.43, "young_moduli_along_x_y_z_GPa": [102, 106, 112], "linear_compressibilities_along_x_y_z_per_TPa": [6.41, 5.5, 4.87], "longitudinal_sound_speed_km_per_s": 3.62, "transverse_sound_speed_km_per_s": 2.18, "mean_sound_speed_km_per_s": 2.41, "debye_temperature_K": 323, "minimum_lattice_thermal_conductivity_W_per_m_K": 0.9}, "measured": ["The measured bulk modulus is 40.2 ± 2.2 GPa, by compression (quoted by Jaroń et al., arXiv:2202.01640, 2022).", "A bulk modulus that is fitted to volumes under pressure depends on how fast the fit lets it rise with pressure, and can be off by several per cent. At room temperature it also tends to lie below its value at 0 K.", "Measured: bulk modulus 40.2 GPa (powder, compression in methanol-ethanol).", "Measured: bulk modulus 40.2 GPa (orthorhombic Pnma, Murnaghan equation of state, high-pressure XRD).", "Measured: density 8.09 g/cm³ (orthorhombic)."], "structure": {"cell": {"a": 5.734, "b": 3.471, "c": 6.61}, "sites": [["Yb", "4c", 0.2421, 0.25, 0.1133], ["H", "4c", 0.3574, 0.25, 0.43], ["H", "4c", 0.4695, 0.25, 0.8214]], "relaxed_in": "r²SCAN", "starting_structure": "a calculated one from the Materials Project"}, "ground_state": {"method": "r²SCAN", "program": "dft", "energy_above_hull_meV_per_atom": 0, "magnetic_order": "none"}, "run_times": {"this_property": ["r²SCAN relaxation in a fixed cell for the elastic constants, 6 runs (12 atoms, 2,400 k-points): from 2.0 min (4 steps) to 3.1 min (5 steps) on 16 vCPUs (AMD EPYC), summing to 15 min."]}}